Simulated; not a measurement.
{"property": "capture of carriers at a defect's level", "host": "α-Al₂O₃", "formula": "Al2O3", "space_group": "R-3c", "defect": "an interstitial Fe", "symbol": "Fe_i", "level": "(+1/0)", "series": ["Capture at the levels of Fe_i in α-Al₂O₃", "Capture at the (+1/0) level of Fe_i in α-Al₂O₃, alone and with a neighbouring defect", "Capture at the (+1/0) level of interstitials in α-Al₂O₃", "Capture at the (+1/0) level of interstitial Fe, in several hosts"], "method": "Every value is calculated by DFT, and not measured, in our plane-wave PAW DFT code. Each is under its method's name: the screened hybrid HSE06; DD-r²SCAN, which is r²SCAN with a share of 1/ε∞ = 0.322 of unscreened exact exchange; the middle-range hybrid HISS; or plain r²SCAN, whose gap is too narrow. The cell has 190 sites, on r²SCAN's lattice, with one mean-value k-point and smooth cutoffs centred on 510 eV (HSE06 and HISS) and 540 eV (DD-r²SCAN and r²SCAN). Each charge's start came from a search of many sites, shapes and spins in r²SCAN and HSE06. HSE06 relaxed those starts. To find two states that a downhill path joins, one charge's structure is then given the other charge and relaxed. Each method relaxed both states at those spins, and followed each along the line through the minima, with closed shells kept unpolarised. Lower electronic states were searched for at both minima's structures, and not at the other points. The points take a looser SCF tolerance than the default, which moved a test's energy by under 0.2 meV. Where the carrier leaves its orbital on the defect, the difference of the two curves is extended as a straight line. Levels have Kumagai and Oba's correction (Phys. Rev. B 89, 195205), and count from that method's own band edges. The ions beyond the cell are added, as a second vibration that a point charge displaces, to the relaxation energies, Huang–Rhys factors, light, barriers and cross-sections. Cross-sections follow Alkauskas, Yan and Van de Walle (Phys. Rev. B 90, 075202), on each method's anharmonic curves. All take HSE06's electron–phonon coupling with the bands within 26 meV of the edge, uncorrected for the cell's charge, and a point charge's Sommerfeld factor at HSE06's harmonic mean mass. That analysis is by our own code. There is no spin–orbit coupling, dispersion term, vibrational entropy or narrowing of the gap by vibrations.", "lab_check": {"result": "This kind missed most of the marks that were set before it was compared with measurements. Only its levels passed. The figures are HSE06's, mostly for Si, Ge and GaN, and no gate oxide or silicon nitride was checked.", "levels": "Passed in HSE06 and DD-r²SCAN, and missed in the other two. 55 of 57 were found, and missed by 0.13 eV on average (10% of the gap), and by up to 0.67. DD-r²SCAN's missed by 0.13, HISS's by 0.18 and r²SCAN's by 0.28. Differences within a host missed by 0.14 eV, which is 90% of their mean size, though those over 0.2 eV had the right sign in 93% of pairs. The only three in oxides (Ga₂O₃ and ZnO) were all about 0.4 eV too shallow (34 to 71% of their depth). HSE06's gaps of GaN and AlN are 8% too narrow, and the other hybrids' 5 to 16% too wide. Oxides' gaps may be further off.", "relaxation_energies": "Missed. 20 were too large by 0.17 eV on average (53% of the measured mean), as an offset and not a factor, and the other hybrids' were larger still. In GaN about 0.07 eV of that comes from how the measured ones are defined. Changes within a host were good to 28%, and those over 0.1 eV had the right sign in 96% of pairs. Ten phonon energies were 37% too low, largely as they leave out the ions beyond the cell.", "light": "Missed. All 16 energies were too low, by 0.45 eV on average (17%; DD-r²SCAN's missed by 12% and HISS's by 11%) and by up to 1.3 in ZnO, though changes over 0.2 eV within a host all had the right sign. Ten widths in GaN were within 11% on average, but their order was unreliable.", "cross_sections": "Missed badly. 30 of 44 got a value. The 16 that release under three times their relaxation energy were off by a median factor of 10, and by up to 10⁵. The other 14 were off by a median factor of about 6,000, and by up to 10¹⁰ or more, nearly all too low, as were all 7 at attractive centres.", "barriers": "Missed. The cross-sections' own had a value for only 11, which missed by 0.02 eV on average, or as much as their size. Of the 16 classical barriers on the curves, 8 were under 0.1 eV, and the rest were 0.12 to 2.3 eV. So a high barrier or a small cross-section here doesn't show that the real capture is slow."}, "known_error": "A random sample, of 69 levels of 25 defects, was repeated in HSE06 in a cell about twice as large, at one k-point. In gaps over 2 eV the levels moved by 0.3% of the gap on average, the relaxation energies by 1.5% of their mean and the barriers by 5% of theirs. In narrower gaps those were 1.3%, 7% and 27%, the last mostly in a few cases. Cross-sections typically moved under twofold, but at worst by over 10⁵ (in Ge). By the later, fuller set of those repeats, about one in nine distances between the minima, and one in seven Huang–Rhys factors, moved by 10% or more. Searching 26 crossings in all coordinates changed their barriers by about 20% of their mean, and lowered 5 by over 0.1 eV. In a small cell, VASP's HSE06 repeated 172 sums of the two relaxation energies to 0.3% of their mean in the wider gaps, and to 0.5% in the narrower. In one more it ended in another electronic state, and was 55% higher. A barrier that rests on an extended curve is rough. Searching 47 defects again, with three times the random moves, found a state that was over 0.1 eV lower at 5 of their 154 stable charges (3%), all in oxides.", "definitions": "Q is the mass-weighted distance along the straight line from the higher charge's minimum (x = 0) to the lower's (x = 1). A charge's relaxation energy is its energy at the other's structure above its own minimum. Its phonon energy is from the cell's curvature along Q about that minimum, and its Huang–Rhys factor counts the phonons in its relaxation. A barrier on the curves is the least classical energy at which the two states meet, with the carrier at its band's edge. Tunnelling or a crossing off the line can make a real activation energy far lower, and a repulsive centre's field adds to it. Marcus's is (released − λ)²/4λ, for the mean relaxation energy λ, where the two are within twofold. A capture is inverted if it releases more than the final charge's relaxation energy. Light's energies are vertical ones, between the level and that band's edge. They're given where they lie in the gap and both charges keep the carrier on the defect, and don't show that it glows. A width is at half height, for a Gaussian. It takes one vibration along the line for all those in the cell, and so is narrower than they would give wherever soft and stiff ones both take part. A cross-section is for direct capture by many phonons alone, into one final structure, and is the coefficient over √(3kT/m), with the density-of-states mass. It leaves out capture through excited or hydrogen-like states, other vibrations, Auger capture and light, so a real one can be far larger. The carrier is taken to be in its band, though many oxides trap holes by themselves. A host's atom between the sites, with an empty site beside it, has sometimes just swung aside by about 1 Å, with its bonds whole. A small v is a vacancy.", "band_gap_eV": {"HSE06": 8.11, "DD-r²SCAN": 10.15, "HISS": 9.45, "r²SCAN": 7.15}, "level_above_valence_band_eV": {"HSE06": 6.74, "DD-r²SCAN": 8.26, "HISS": 7.64, "r²SCAN": 5.66}, "distance_between_the_minima_u½Å": {"HSE06": 1.13, "DD-r²SCAN": 1.18, "HISS": 1.16, "r²SCAN": 1.11}, "longest_move_of_an_atom_Å": {"HSE06": 0.08, "DD-r²SCAN": 0.08, "HISS": 0.08, "r²SCAN": 0.08}, "part_of_each_relaxation_energy_from_ions_beyond_the_cell_eV": 0.39, "states": [{"charge": 1, "net_spin_μB": 3, "structure_in_HSE06": "One Fe lies between the sites, with 6 O at 2.06 to 2.08 Å and 2 Al at 2.19 Å.", "relaxation_energy_eV": {"HSE06": 1.25, "DD-r²SCAN": 1.32, "HISS": 1.32, "r²SCAN": 1.22}, "phonon_energy_meV": {"HSE06": 75, "DD-r²SCAN": 75, "HISS": 76, "r²SCAN": 75}, "Huang_Rhys_factor": {"HSE06": 15.0, "DD-r²SCAN": 16.0, "HISS": 16.0, "r²SCAN": 15.0}}, {"charge": 0, "net_spin_μB": 2, "structure_in_HSE06": "One Fe lies between the sites, with 2 Al at 2.12 to 2.13 Å and 6 O at 2.13 Å.", "relaxation_energy_eV": {"HSE06": 1.22, "DD-r²SCAN": 1.29, "HISS": 1.29, "r²SCAN": 1.18}, "phonon_energy_meV": {"HSE06": 74, "DD-r²SCAN": 74, "HISS": 75, "r²SCAN": 74}, "Huang_Rhys_factor": {"HSE06": 15.0, "DD-r²SCAN": 16.0, "HISS": 16.0, "r²SCAN": 14.0}}], "electron_capture": {"reaction": "Fe_i(+1) + e⁻ → Fe_i(0)", "centre": "attractive", "energy_released_eV": {"HSE06": 1.38, "DD-r²SCAN": 1.89, "HISS": 1.81, "r²SCAN": 1.49}, "barrier_rests_on_an_extended_curve_in": "r²SCAN", "barrier_on_the_curves_eV": {"HSE06": 0.01, "DD-r²SCAN": 0.07, "HISS": 0.06, "r²SCAN": 0.02}, "Marcus's_barrier_eV": {"HSE06": 0.0, "DD-r²SCAN": 0.06, "HISS": 0.05, "r²SCAN": 0.02}, "emitted_light_eV": {"HSE06": 0.16, "DD-r²SCAN": 0.6, "HISS": 0.52, "r²SCAN": 0.31}, "absorbed_light_that_frees_the_carrier_eV": {"HSE06": 2.63, "DD-r²SCAN": 3.21, "HISS": 3.13, "r²SCAN": 2.71}, "no_cross_section": "No usable electron–phonon coupling was obtained."}, "hole_capture": {"reaction": "Fe_i(0) + h⁺ → Fe_i(+1)", "centre": "neutral", "energy_released_eV": {"HSE06": 6.74, "DD-r²SCAN": 8.26, "HISS": 7.64, "r²SCAN": 5.66}, "barrier_rests_on_an_extended_curve_in": "HSE06", "barrier_on_the_curves_eV": {"HSE06": "over 2.5", "DD-r²SCAN": "over 2.5", "HISS": "over 2.5", "r²SCAN": "over 2.5"}, "Marcus's_barrier_eV": {"HSE06": "over 2.5", "DD-r²SCAN": "over 2.5", "HISS": "over 2.5", "r²SCAN": "over 2.5"}, "emitted_light_eV": {"HSE06": 5.49, "DD-r²SCAN": 6.94, "HISS": 6.32, "r²SCAN": 4.44}, "its_width_at_0_K_eV": {"HSE06": 0.77, "DD-r²SCAN": 0.79, "HISS": 0.79, "r²SCAN": 0.77}, "absorbed_light_that_frees_the_carrier_eV": {"HSE06": 7.95, "DD-r²SCAN": 9.55, "HISS": 8.92, "r²SCAN": 6.84}, "doubts_on_the_cross_section": "In HSE06 the capture releases over three times its relaxation energy, where one vibration gives far too little, and other routes usually take over. The coupling along the line is very weak, as it is where symmetry forbids it, so other vibrations, or a band just past the edge, may carry the capture.", "direct_multiphonon_cross_section_at_300_K_cm²": {"HSE06": "under 1e-24", "DD-r²SCAN": "under 1e-24", "HISS": "under 1e-24", "r²SCAN": "under 1e-24"}, "in_HSE06": {"coupling_eV_per_u½Å": 0.0, "coupling_taken_at": "Fe_i(+1)", "Sommerfeld_factor_at_300_K": 1.0}}, "agreement_between_methods": {"the_level_lies": {"in the gap's upper half": "HSE06, DD-r²SCAN, HISS and r²SCAN"}, "the_lower_barrier_on_the_curves_is": {"the electron's": "HSE06, DD-r²SCAN, HISS and r²SCAN"}, "the_electron's_capture_is": {"inverted": "HSE06, DD-r²SCAN, HISS and r²SCAN"}, "the_hole's_capture_is": {"inverted": "HSE06, DD-r²SCAN, HISS and r²SCAN"}, "range_of_λ_among_the_hybrids_as_percent_of_its_mean": 6}, "atoms_in_HSE06": {"orbital_that_takes_the_carrier": "By Löwdin's projections at x = 0.5 and one k-point, which can make like atoms differ, it has 92% on Fe1 (mostly d), and 0% on the half of the atoms that is furthest from the defect.", "bonds_and_near_distances_that_change_most_Å_from_+1_to_0": ["O1–Fe1 2.057 → 2.127", "O2–Fe1 2.057 → 2.126", "Al2–Fe1 2.191 → 2.125", "O4–Fe1 2.061 → 2.127", "Al1–Fe1 2.191 → 2.125", "O3–Fe1 2.060 → 2.126"], "columns": "atom | place at x = 0, in Å from the defect's middle | move to x = 1, in Å | moments at x = 0 and 1, in μB | Bader charges likewise", "nearest_atoms": ["Fe1 | 0.00 0.00 0.00 | 0.00 0.00 0.00 | 2.67 1.88 | 0.65 0.04", "O1 | -0.79 1.53 -1.13 | -0.02 0.08 -0.01 | 0.04 0.02 | -1.69 -1.71", "O2 | 0.79 -1.53 1.13 | 0.02 -0.08 0.01 | 0.04 0.02 | -1.69 -1.71", "O3 | 0.93 1.44 1.14 | 0.05 0.06 0.00 | 0.04 0.02 | -1.69 -1.71", "O4 | -0.94 -1.44 -1.13 | -0.05 -0.06 0.00 | 0.04 0.02 | -1.69 -1.71", "O5 | 1.73 -0.09 -1.14 | 0.07 -0.02 0.01 | 0.04 0.02 | -1.69 -1.71", "O6 | -1.73 0.09 1.14 | -0.07 0.02 -0.01 | 0.04 0.02 | -1.69 -1.71", "Al1 | 0.01 0.00 -2.19 | -0.01 0.00 0.07 | 0.00 -0.01 | 2.56 2.53", "Al2 | -0.01 0.00 2.19 | 0.01 0.00 -0.07 | 0.00 -0.01 | 2.56 2.53"]}, "curves_in_HSE06": {"columns": "x | Q in u½Å | the cell's energy in eV above its own minimum, of Fe_i(+1) | of Fe_i(0). Brackets mark a point that the curve leaves out, as one charge's electrons are changing their state there or before it, and a dash one that wasn't obtained.", "points": ["-1.76 | -1.98 | 2.596 | –", "-1.29 | -1.45 | 1.398 | –", "-0.84 | -0.95 | 0.599 | (2.081)", "-0.40 | -0.46 | 0.140 | 1.605", "0.00 | 0.00 | 0.000 | 0.822", "0.25 | 0.28 | 0.053 | 0.465", "0.50 | 0.56 | 0.214 | 0.207", "0.75 | 0.85 | 0.481 | 0.052", "1.00 | 1.13 | 0.856 | 0.000", "1.41 | 1.59 | 1.701 | 0.142", "1.84 | 2.08 | 2.905 | 0.601", "2.29 | 2.58 | 4.459 | 1.401", "2.75 | 3.10 | (6.396) | 2.600"]}, "host_crystal": {"primitive_cell_Å": ["-4.7596 0.0000 0.0000", "2.3798 -4.1219 0.0000", "-2.3798 1.3740 4.3321"], "supercell_matrix": [[-2, -3, -1], [0, 2, -1], [3, 0, -1]], "nearest_image_Å": 12.7, "means_over_directions_in_r²SCAN": {"optical_permittivity": 3.1, "static_permittivity": 10.1, "mean_longitudinal_optical_phonon_meV": 108}, "masses_of_one_band_and_valley_in_HSE06": {"electron": {"density_of_states": 0.38, "harmonic_mean": 0.38}, "hole": {"density_of_states": 2.1, "harmonic_mean": 0.9}}}, "run_times": ["HSE06 relaxation and search for lower electronic states in our DFT code, 3 runs (191 atoms): 23 to 59 s each on one H100.", "HSE06 in our DFT code: both charges' relaxations, the points of both curves, and the searches for lower electronic states (191 atoms): 294 s on one H100.", "HSE06 relaxation of the perfect supercell, and band edges in the primitive cell, in our DFT code (190 atoms): 22 s on one H200.", "HSE06 electron–phonon couplings with the band edges in our DFT code (191 atoms): 99 s on one H100.", "DD-r²SCAN in our DFT code: both charges' relaxations, the points of both curves, and the searches for lower electronic states (191 atoms): 401 s on one H100.", "DD-r²SCAN relaxation of the perfect supercell, and band edges in the primitive cell, in our DFT code (190 atoms): 14 s on one H200.", "HISS in our DFT code: both charges' relaxations, the points of both curves, and the searches for lower electronic states (191 atoms): 328 s on one H100.", "HISS relaxation of the perfect supercell, and band edges in the primitive cell, in our DFT code (190 atoms): 28 s on one H200.", "r²SCAN in our DFT code: both charges' relaxations, the points of both curves, and the searches for lower electronic states (191 atoms): 1,193 s on 32 vCPUs (AMD EPYC 9755).", "r²SCAN relaxation of the perfect supercell, and band edges in the primitive cell, in our DFT code (190 atoms): 12 s on 32 vCPUs (AMD EPYC)."]}